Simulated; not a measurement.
{"formula": "Pd4CuAl", "space_group": "C2/m", "property": "orbital make-up of the electronic states", "method": {"name": "r²SCAN, with Löwdin's projections of the states", "program": "our DFT code", "known_error": "In our tests on 61 crystals, our DFT code and VASP agreed within 0.05 eV on a centre and 1 point on a share nine times in ten, but another choice of orbitals often changes a share by 10 to 60% of itself, and typically moves a centre by 0.1 eV, or by 0.3 for an early metal's d and 0.7 for a metal's p."}, "notes": ["Our DFT code projects the states on free atoms' orbitals, made orthogonal by Löwdin's method, and our own script averages over energy, so counts and shares are approximate.", "A shell's centre is the mean energy of the middle 80% of its filled states, over all its element's atoms, and its marks are the means around their 10% and 90% points. Its count includes its share of the bonds, so a formally empty shell has one too.", "Energies are from the Fermi level, and states are counted down to −12 eV, or −17 for Al 3p. A shell may have gaps between its marks, so its centre is a mean and needn't be a level. Weight in a distant band can pull a mark far out, and the centre too.", "Densities of states are of both spins, and are converged to about 5%, except beside narrow peaks and in dips. Those at the Fermi level are averaged over about 0.1 eV, so beside a steep edge they take in its tail.", "The rest of the states lies in shells that aren't named, such as most elements' outer s, or in no orbital, as between the atoms. Most metals' empty p shells aren't projected on, so their neighbours' counts and shares take in part of that weight."], "values": {"filled_shells": {"Pd 4d": {"electrons_per_atom": 9.4, "centre_eV": -2.85, "lower_mark_eV": -4.8, "upper_mark_eV": -0.9}, "Cu 3d": {"electrons_per_atom": 9.7, "centre_eV": -2.32, "lower_mark_eV": -4.0, "upper_mark_eV": -1.0}, "Al 3p": {"electrons_per_atom": 2.0, "centre_eV": -4.29, "lower_mark_eV": -6.8, "upper_mark_eV": -1.1}}, "states_at_the_fermi_level_per_eV_per_atom": 0.32, "mean_states_per_eV_per_atom_in_ranges_from_the_fermi_level": {"−1.5 to 0 eV": 1.27, "−0.3 to 0 eV": 0.34, "0 to 0.3 eV": 0.31, "0 to 1.5 eV": 0.29}, "shares_at_the_fermi_level_percent": {"Pd 4d": 52, "Al 3p": 12, "Cu 3d": 9, "the rest": 27}, "states_at_the_fermi_level_per_eV_per_atom_of_its_element": {"Pd 4d": 0.25, "Cu 3d": 0.17, "Al 3p": 0.23}}, "structure": {"cell": {"a": 10.619, "b": 2.88, "c": 5.714, "beta": 105.67}, "sites": [["Pd", "4i", 0.3464, 0, 0.1765], ["Pd", "4i", 0.3464, 0, 0.67], ["Cu", "2a", 0, 0, 0], ["Al", "2c", 0, 0, 0.5]], "relaxed_in": "r²SCAN", "starting_structure": "a calculated one from the Alexandria database"}, "ground_state": {"method": "r²SCAN", "program": "our DFT code", "energy_above_hull_meV_per_atom": 8, "magnetic_order": "none"}, "notes_on_the_results": {"notes": ["Within 1.5 eV of the Fermi level the density of states, per eV and atom and averaged over about 0.1 eV, is highest (2.15) at the lower end of that range. Within 1.5 eV of the Fermi level it is lowest (0.27) at +0.80 eV.", "The remaining notes are on the crystal's structure and ground state.", "The crystal lies 8 meV per atom above another structure of this formula, one built by analogy with a form of Pd₄CuGa, in space group Cmmm."]}, "run_times": {"this_property": ["Our DFT code, r²SCAN single point with density of states (6 atoms, 1,183 k-points, 6,912-point k-mesh for the density of states): 54 s on 16 vCPUs (AMD EPYC)."]}}